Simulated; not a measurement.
{"formula": "CsGa(SeO3)2", "space_group": "C2/m", "property": "electronic permittivity and Born charges", "method": {"name": "HSE06 perturbation theory, with the ions held, on the structure from r²SCAN", "program": "dft", "known_error": "In our tests of HSE06 on 19 crystals without moments, the electronic permittivity was typically 2% from the measured one, and at worst 35% too low."}, "notes": ["The indices and the reflectance, at normal incidence, hold well below the gap and above the vibrations, and the polarisability is by Clausius and Mossotti's relation. A single permittivity is a mean over directions, and the single index and the reflectance follow from the mean electronic permittivity. The principal indices are listed lowest first, and the birefringence is their spread.", "Tensors have x along a and y in the plane of a and b, and a Born tensor is that of the atom at its site's listed position, with a row for each direction of the field. An element's sites are numbered in the structure's order.", "The structure's stability wasn't tested in HSE06.", "The remaining notes are on the crystal's structure and ground state.", "The gap in r²SCAN is typically 20 to 30% too narrow, by our tests."], "values": {"electronic_permittivity": 2.95, "refractive_index": 1.72, "principal_refractive_indices": [1.644, 1.75, 1.757], "birefringence": 0.112, "reflectance_below_the_gap": 0.07, "electronic_polarisability_Å3_per_formula_unit": 15.7, "electronic_permittivity_tensor": [[2.71, 0, 0.04], [0, 3.09, 0], [0.04, 0, 3.06]], "born_charges_e": [{"site": "Cs1", "mean": 1.38, "tensor": [[1.5, 0, -0.2], [0, 1.28, 0], [-0.15, 0, 1.35]]}, {"site": "Cs2", "mean": 1.36, "tensor": [[1.72, 0, -0.13], [0, 1.22, 0], [-0.08, 0, 1.12]]}, {"site": "Cs3", "mean": 1.36, "tensor": [[1.41, 0, 0.08], [0, 1.46, 0], [0.05, 0, 1.22]]}, {"site": "Ga1", "mean": 3.81, "tensor": [[2.74, 0, 0.19], [0, 4.43, 0], [-0.05, 0, 4.25]]}, {"site": "Ga2", "mean": 3.35, "tensor": [[3.03, 0, -0.19], [0, 3.04, 0], [0.56, 0, 3.97]]}, {"site": "Se1", "mean": 2.58, "tensor": [[1.38, 0, 0.04], [0, 3.28, 0], [-0.07, 0, 3.09]]}, {"site": "Se2", "mean": 2.62, "tensor": [[1.44, 0, 0.25], [0, 3.51, 0], [0.4, 0, 2.9]]}, {"site": "Se3", "mean": 2.55, "tensor": [[2.13, 0, -0.85], [0, 3.05, 0], [-0.92, 0, 2.47]]}, {"site": "Se4", "mean": 2.39, "tensor": [[2.13, 0, 0.95], [0, 2.12, 0], [0.56, 0, 2.93]]}, {"site": "O1", "mean": -1.65, "tensor": [[-1.03, 0, -0.03], [0, -1.25, 0], [0.47, 0, -2.66]]}, {"site": "O2", "mean": -1.65, "tensor": [[-1.21, 0, -0.27], [0, -1.23, 0], [-0.81, 0, -2.51]]}, {"site": "O3", "mean": -1.69, "tensor": [[-2.17, 0, 0.76], [0, -1.06, 0], [1.2, 0, -1.86]]}, {"site": "O4", "mean": -1.73, "tensor": [[-1.12, 0, -1.13], [0, -1.04, 0], [-0.13, 0, -3.02]]}, {"site": "O5", "mean": -1.52, "tensor": [[-1.75, 0.1, -0.24], [0.61, -1.47, 0.19], [-0.66, 0.27, -1.32]]}, {"site": "O6", "mean": -1.71, "tensor": [[-1.19, -0.02, -0.09], [0.38, -2.4, 0.6], [-0.27, 0.64, -1.55]]}, {"site": "O7", "mean": -1.74, "tensor": [[-1.16, 0.51, 0.48], [0.06, -2.42, -1.03], [0.18, -0.71, -1.63]]}, {"site": "O8", "mean": -1.68, "tensor": [[-1.07, 0.17, 0.04], [-0.09, -2.47, 0.84], [0.16, 0.71, -1.51]]}]}, "structure": {"cell": {"a": 13.901, "b": 5.495, "c": 18.398, "beta": 107.7}, "sites": [["Cs", "2a", 0, 0, 0], ["Cs", "2d", 0, 0.5, 0.5], ["Cs", "4i", 0.0495, 0, 0.7073], ["Ga", "4i", 0.299, 0, 0.6347], ["Ga", "4i", 0.3433, 0, 0.1279], ["Se", "4i", 0.2061, 0, 0.4543], ["Se", "4i", 0.2359, 0, 0.9445], ["Se", "4i", 0.2418, 0, 0.2666], ["Se", "4i", 0.4454, 0, 0.8196], ["O", "4i", 0.1799, 0, 0.5396], ["O", "4i", 0.346, 0, 0.018], ["O", "4i", 0.3449, 0, 0.2355], ["O", "4i", 0.4207, 0, 0.7229], ["O", "8j", 0.0344, 0.2763, 0.8479], ["O", "8j", 0.1332, 0.242, 0.4109], ["O", "8j", 0.2258, 0.2595, 0.6721], ["O", "8j", 0.2429, 0.26, 0.1076]], "relaxed_in": "r²SCAN", "starting_structure": "a measured one from the Crystallography Open Database"}, "ground_state": {"method": "r²SCAN", "program": "dft", "energy_above_hull_meV_per_atom": 0, "magnetic_order": "none"}, "run_times": {"this_property": ["HSE06 single point (40 atoms, 9 k-points): 58 s on 16 vCPUs (Intel Xeon).", "HSE06 DFPT permittivity and Born charges with their ground state (40 atoms, 9 k-points): 11 min on 32 vCPUs (Intel Xeon).", "Together these used 6.3 vCPU-hours."]}}